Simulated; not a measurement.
{"material": "amorphous SiO₂/largely crystalline HfO₂ with an oxide layer of 50% Al and 50% P", "family": "dipole layers between amorphous silica and largely crystalline hafnia", "design": {"dopant": "P", "codopant": "Al", "share": 50}, "added_cations_1e14_per_cm2": {"Al": 3.63, "P": 3.63}, "method": "Learned potentials made this structure. NEP89 quenched the two films, and PET-MAD relaxed them, and then, with every mass set to 25 u, melted the middle of the stack at 5000 K, held it at 3200 K for 4.5 ps, cooled it to 1400 K in 9 ps and then to 100 K, and relaxed it. r²SCAN at 500 eV (PAW, Γ point, dipole correction) then relaxed it for up to 12 steps, towards 0.12 eV/Å. Atoms tagged 0 stayed where the potentials put them, and those tagged 2 moved as one body. The undoped stacks' and crystalline oxides' values were calculated beforehand in the DFT code, with the same PAW files. A threshold shift is the vacuum step of a blank, which is the same stack with a layer of HfO₂, less this stack's. In trials with P alone, no chain of bonds joined the silica to the hafnia in 3 of 16 cells. The shift of such a cell is that of two separate faces with the oxide between them, and not of a bonded gate stack.", "check_against_measurements": "This method missed its check: for six elements, differences between mean shifts were 0.32 V off, where 0.25 was allowed and predicting no change gives 0.44. That supports a large change's direction, and not its size. The other quantities are unchecked. Measured with Al alone, in other stacks: +40 mV for each 10¹⁴/cm² (Suarez-Segovia et al., IEEE Electron Device Letters), and +0.12 V for 0.56 nm of its oxide (Zheng et al., IEEE Transactions on Electron Devices, 2022). No measured shift was compared for P.", "limits": "There is no silicon channel, gate metal or fixed charge, and the layer was put at the interface by hand. The potentials have no explicit long-range electrostatics. PET-MAD's energies favour large dipoles more than r²SCAN's do, so it probably exaggerates differences between layers. The slab's free faces can set its gap. The melt's height is fixed by an assumed volume for each oxide, which the added thickness mostly repeats.", "note": "This is one small glass. Its step scatters from glass to glass by 0.6 to 1.2 V, depending on the layer, so only the mean of many is a prediction. A state's shares are as the DFT code divides it among the atoms, and another division would give other shares.", "zero_of_the_shifts": "The blank only adds HfO₂ to HfO₂, which should shift nothing, yet its vacuum step lies 0.26 ± 0.05 V from that of the stack with no layer, for an unknown cause. So the zero of these shifts is unsure by about that much, and those from the blank were mostly more negative than the measured ones. This layer's mean shift is negative from the blank and positive from the stack with no layer, so the calculation doesn't show which way it moves a threshold.", "threshold_shift_of_all_cells_V": {"mean": -0.025, "standard_error": 0.11, "cells": 124, "mean_from_the_stack_with_no_layer": 0.246}, "r2SCAN": {"vacuum_step_hafnia_less_silica_eV": -0.981, "slab_gap_eV": 4.405, "highest_filled_state_shares": {"O": 0.96, "Si": 0.0, "Hf": 0.04, "Al": 0.0, "P": 0.0}, "lowest_empty_state_shares": {"O": 0.37, "Si": 0.0, "Hf": 0.62, "Al": 0.01, "P": 0.0}, "threshold_shift_V": -0.388, "largest_force_left_eV_per_angstrom": 0.115, "dopants": {"Al": {"effective_coordination_number": 3.68, "oxygen_bond_angstrom": 1.75, "share_of_its_oxygens_on_Si": 0.29, "share_of_its_oxygens_on_Hf": 0.5}, "P": {"effective_coordination_number": 3.95, "oxygen_bond_angstrom": 1.544, "share_of_its_oxygens_on_Si": 0.06, "share_of_its_oxygens_on_Hf": 0.75}}, "Si_O_Si_bridges": 45, "oxygens_on_one_Si": 6, "O_O_bonds": 0}, "structure_from_the_learned_potentials": {"cell_angstrom": [10.5, 10.5, 30.0], "elements": "O O Si O O O O Si Si O O Si O O O Si O O Si Si Si O O Si O O O Si O O Si Si O O O O O Si Si O O O Si Si O O Si O O Si O O O O O O O O O Si O Si Si O O O O Si Si O O Si Hf O O O Hf Hf O O O Hf O Hf O Hf Hf O O Hf Hf O O O O Hf O O O O Hf Hf O Hf Hf O O O O O O O O O Hf Hf Hf Hf O O O O O Hf O O Hf O O O O Hf O O O Hf Hf O O O Hf O O O O Al O P P O O O O Al O O O O O P O O O Al O O P Al", "tags": "100010111010110001101101111100110011101101010001000101011110010100001000112212121111212222222122211212122112112211121222122111111112122211221221111111111111111111111111", "positions_angstrom": [[9.978, 3.216, 10.169], [0.514, 7.755, 8.295], [7.578, 5.099, 6.333], [5.448, 2.96, 7.688], [10.318, 0.861, 11.449], [6.96, 9.418, 6.116], [9.732, 9.111, 12.749], [9.105, 4.547, 10.542], [2.581, 0.609, 9.639], [1.35, 4.02, 5.749], [1.756, 9.563, 13.128], [0.034, 3.964, 6.733], [1.322, 1.581, 9.487], [4.339, 9.483, 13.015], [3.249, 5.728, 5.979], [6.077, 6.374, 8.587], [7.47, 6.648, 5.76], [9.686, 5.91, 9.84], [10.322, 1.654, 10.041], [3.808, 7.034, 6.743], [6.2, 3.458, 10.738], [7.593, 4.047, 10.164], [5.039, 7.69, 5.915], [7.91, 1.957, 14.264], [1.135, 7.081, 12.448], [8.107, 10.243, 10.812], [6.388, 1.817, 10.756], [5.236, 5.942, 11.594], [6.71, 7.757, 8.02], [0.316, 5.029, 7.925], [6.713, 0.3, 10.143], [3.002, 9.583, 12.118], [4.504, 6.445, 8.117], [2.979, 3.756, 7.82], [8.794, 3.262, 14.408], [2.934, 0.381, 11.192], [9.367, 6.145, 14.706], [4.164, 3.02, 8.644], [0.62, 8.414, 13.305], [8.359, 0.981, 13.085], [4.05, 3.232, 5.497], [1.804, 6.182, 9.958], [5.555, 2.891, 6.081], [9.105, 10.475, 12.069], [9.461, 0.794, 8.927], [3.743, 1.508, 9.053], [9.966, 0.881, 7.398], [5.756, 9.662, 10.887], [0.534, 10.145, 7.085], [2.902, 4.169, 6.229], [2.411, 9.718, 8.825], [5.957, 6.259, 10.167], [6.595, 4.036, 5.569], [5.871, 4.474, 12.038], [0.008, 2.388, 7.121], [6.862, 9.237, 13.472], [5.689, 7.278, 12.394], [3.61, 5.866, 11.738], [2.96, 8.296, 11.125], [0.559, 6.25, 8.936], [9.084, 4.483, 6.168], [5.726, 8.91, 12.365], [1.488, 8.949, 7.739], [4.788, 3.746, 9.947], [8.576, 0.774, 6.588], [6.12, 1.372, 5.906], [6.996, 5.216, 7.869], [7.029, 0.372, 6.842], [2.348, 6.816, 11.35], [2.605, 8.134, 6.853], [6.599, 0.377, 8.467], [6.583, 7.89, 6.396], [4.918, 2.946, 15.577], [5.008, 0.576, 18.538], [6.476, 5.53, 24.495], [1.557, 0.282, 22.689], [4.418, 3.875, 20.443], [2.668, 9.029, 22.971], [3.033, 3.717, 19.006], [9.333, 3.78, 22.491], [3.0, 5.503, 20.812], [7.211, 5.425, 19.08], [0.659, 8.12, 14.909], [2.042, 5.59, 18.968], [4.033, 2.032, 24.46], [4.124, 0.255, 20.391], [0.081, 0.278, 24.077], [4.087, 0.283, 22.495], [9.282, 2.031, 24.451], [2.67, 2.032, 22.98], [7.918, 5.529, 22.968], [9.28, 5.534, 24.447], [6.477, 9.025, 24.496], [10.367, 9.31, 19.337], [1.224, 2.03, 24.503], [5.332, 0.276, 24.08], [4.084, 3.779, 22.496], [2.754, 9.057, 20.712], [0.972, 7.381, 17.328], [6.803, 3.777, 22.689], [4.462, 7.411, 20.431], [5.331, 7.277, 24.074], [8.89, 6.708, 18.512], [5.331, 3.778, 24.081], [7.919, 2.029, 22.973], [7.924, 1.68, 20.629], [5.328, 9.141, 20.469], [1.554, 3.78, 22.69], [5.312, 1.969, 20.675], [7.887, 0.49, 18.09], [9.331, 7.278, 22.484], [6.804, 0.278, 22.686], [8.196, 5.792, 20.769], [6.208, 7.164, 18.213], [1.577, 2.217, 19.316], [0.079, 3.78, 24.079], [9.653, 6.679, 16.559], [2.668, 5.531, 22.974], [1.223, 5.532, 24.497], [9.335, 0.283, 22.489], [10.038, 4.724, 16.953], [4.082, 7.277, 22.49], [6.476, 2.026, 24.5], [9.279, 0.249, 20.382], [5.552, 5.722, 20.374], [2.864, 2.015, 20.891], [1.726, 8.743, 18.913], [8.303, 8.993, 20.864], [3.27, 7.237, 18.791], [7.38, 5.649, 16.725], [5.952, 3.78, 18.994], [0.079, 7.279, 24.071], [0.268, 1.479, 20.478], [1.55, 7.28, 22.679], [4.034, 9.028, 24.446], [7.918, 9.028, 22.966], [6.594, 1.924, 19.158], [6.324, 2.305, 14.301], [6.802, 7.279, 22.678], [1.225, 9.026, 24.496], [9.451, 7.396, 20.323], [9.283, 9.03, 24.441], [4.032, 5.532, 24.451], [3.138, 6.633, 15.367], [3.796, 1.536, 16.192], [6.745, 8.865, 15.13], [6.313, 10.21, 16.184], [6.703, 7.017, 16.774], [7.271, 0.785, 16.72], [0.419, 4.22, 19.243], [2.469, 0.414, 18.762], [0.88, 7.008, 19.92], [5.725, 7.496, 15.695], [3.668, 0.266, 17.353], [4.727, 4.833, 16.505], [8.484, 3.679, 18.615], [9.173, 4.838, 12.103], [0.033, 2.36, 17.782], [8.322, 1.019, 15.619], [3.325, 5.19, 15.892], [2.804, 9.248, 16.916], [7.923, 8.031, 16.328], [3.308, 4.097, 14.79], [2.067, 7.916, 15.995], [6.485, 2.113, 16.938], [2.252, 5.019, 16.964], [9.933, 3.727, 18.105], [9.14, 4.782, 13.766]]}, "structure_after_r2SCAN": {"cell_angstrom": [10.5, 10.5, 30.0], "elements": "O O Si O O O O Si Si O O Si O O O Si O O Si Si Si O O Si O O O Si O O Si Si O O O O O Si Si O O O Si Si O O Si O O Si O O O O O O O O O Si O Si Si O O O O Si Si O O Si Hf O O O Hf Hf O O O Hf O Hf O Hf Hf O O Hf Hf O O O O Hf O O O O Hf Hf O Hf Hf O O O O O O O O O Hf Hf Hf Hf O O O O O Hf O O Hf O O O O Hf O O O Hf Hf O O O Hf O O O O Al O P P O O O O Al O O O O O P O O O Al O O P Al", "tags": "100010111010110001101101111100110011101101010001000101011110010100001000112212121111212222222122211212122112112211121222122111111112122211221221111111111111111111111111", "positions_angstrom": [[10.004, 3.236, 10.092], [0.514, 7.755, 8.295], [7.578, 5.099, 6.333], [5.448, 2.96, 7.688], [10.183, 0.967, 11.512], [6.96, 9.418, 6.116], [9.707, 9.078, 12.613], [9.126, 4.53, 10.542], [2.598, 0.597, 9.654], [1.35, 4.02, 5.749], [1.718, 9.522, 12.992], [0.034, 3.964, 6.733], [1.316, 1.538, 9.57], [4.328, 9.416, 13.029], [3.249, 5.728, 5.979], [6.077, 6.374, 8.587], [7.47, 6.648, 5.76], [9.713, 5.908, 9.871], [10.299, 1.66, 10.06], [3.808, 7.034, 6.743], [6.22, 3.429, 10.724], [7.611, 4.027, 10.153], [5.039, 7.69, 5.915], [7.48, 1.739, 14.23], [1.113, 7.063, 12.265], [8.104, 10.209, 10.754], [6.391, 1.789, 10.751], [5.225, 5.881, 11.569], [6.71, 7.757, 8.02], [0.316, 5.029, 7.925], [6.701, 0.269, 10.14], [3.027, 9.52, 12.081], [4.504, 6.445, 8.117], [2.979, 3.756, 7.82], [8.164, 3.166, 14.275], [3.017, 0.338, 11.18], [8.985, 5.919, 14.761], [4.164, 3.02, 8.644], [0.589, 8.367, 13.156], [8.159, 0.808, 13.116], [4.05, 3.232, 5.497], [1.868, 6.159, 9.861], [5.555, 2.891, 6.081], [9.033, 10.456, 12.057], [9.461, 0.794, 8.927], [3.743, 1.508, 9.053], [9.966, 0.881, 7.398], [5.772, 9.627, 10.926], [0.534, 10.145, 7.085], [2.902, 4.169, 6.229], [2.411, 9.718, 8.825], [5.967, 6.226, 10.16], [6.595, 4.036, 5.569], [5.898, 4.434, 12.033], [0.008, 2.388, 7.121], [6.811, 9.035, 13.562], [5.648, 7.205, 12.387], [3.601, 5.783, 11.694], [3.056, 8.238, 11.076], [0.559, 6.25, 8.936], [9.084, 4.483, 6.168], [5.718, 8.837, 12.386], [1.488, 8.949, 7.739], [4.805, 3.733, 9.944], [8.576, 0.774, 6.588], [6.12, 1.372, 5.906], [6.996, 5.216, 7.869], [7.029, 0.372, 6.842], [2.382, 6.777, 11.268], [2.605, 8.134, 6.853], [6.599, 0.377, 8.467], [6.583, 7.89, 6.396], [4.4, 2.456, 15.536], [4.472, 0.095, 18.561], [5.866, 5.037, 24.53], [0.947, -0.211, 22.724], [3.86, 3.394, 20.494], [2.058, 8.536, 23.006], [2.486, 3.206, 19.055], [8.724, 3.288, 22.526], [2.411, 5.014, 20.856], [6.612, 4.988, 19.107], [0.569, 7.978, 14.697], [1.491, 5.075, 19.026], [3.423, 1.539, 24.494], [3.547, -0.224, 20.421], [-0.529, -0.214, 24.111], [3.477, -0.21, 22.53], [8.672, 1.539, 24.486], [2.061, 1.539, 23.015], [7.308, 5.036, 23.002], [8.67, 5.042, 24.482], [5.867, 8.532, 24.531], [9.801, 8.821, 19.406], [0.614, 1.537, 24.538], [4.722, -0.216, 24.115], [3.474, 3.286, 22.531], [2.156, 8.57, 20.731], [0.379, 7.04, 17.206], [6.193, 3.285, 22.723], [3.832, 6.945, 20.477], [4.721, 6.784, 24.109], [8.284, 6.254, 18.589], [4.722, 3.285, 24.116], [7.309, 1.536, 23.008], [7.329, 1.189, 20.665], [4.727, 8.654, 20.504], [0.944, 3.287, 22.725], [4.726, 1.48, 20.706], [7.439, 0.193, 18.067], [8.721, 6.786, 22.519], [6.194, -0.214, 22.721], [7.584, 5.318, 20.8], [5.623, 6.726, 18.162], [0.998, 1.721, 19.357], [-0.531, 3.287, 24.114], [9.092, 6.203, 16.678], [2.058, 5.039, 23.008], [0.613, 5.04, 24.532], [8.725, -0.209, 22.524], [9.504, 4.258, 17.004], [3.472, 6.784, 22.524], [5.866, 1.533, 24.535], [8.692, -0.231, 20.421], [4.944, 5.278, 20.375], [2.264, 1.513, 20.93], [1.152, 8.264, 18.906], [7.709, 8.511, 20.898], [2.665, 6.74, 18.817], [6.868, 5.267, 16.678], [5.401, 3.313, 19.078], [-0.531, 6.786, 24.106], [-0.314, 0.986, 20.509], [0.94, 6.787, 22.714], [3.424, 8.535, 24.481], [7.308, 8.536, 23.0], [6.02, 1.457, 19.183], [5.859, 1.894, 14.259], [6.192, 6.786, 22.713], [0.615, 8.534, 24.531], [8.874, 6.926, 20.38], [8.673, 8.538, 24.476], [3.422, 5.04, 24.486], [2.701, 6.161, 15.459], [3.317, 1.028, 16.176], [6.452, 8.522, 15.153], [6.0, 9.906, 16.119], [6.209, 6.642, 16.759], [6.853, 0.53, 16.695], [-0.144, 3.727, 19.293], [1.918, -0.049, 18.774], [0.287, 6.514, 19.866], [5.331, 7.18, 15.616], [3.143, -0.2, 17.381], [4.227, 4.308, 16.558], [7.916, 3.246, 18.643], [9.201, 4.744, 12.117], [-0.547, 1.886, 17.808], [7.916, 0.933, 15.657], [2.835, 4.71, 15.958], [2.346, 8.761, 16.994], [7.47, 7.654, 16.439], [2.782, 3.642, 14.833], [1.631, 7.5, 15.975], [5.937, 1.763, 16.955], [1.738, 4.565, 17.014], [9.368, 3.252, 18.149], [8.752, 4.633, 13.713]]}, "run_times": ["melt and quench of 2 cells with the learned potential PET-MAD, 64 runs (168 atoms): 2,604 to 7,128 s each on 4 vCPUs (AMD EPYC, Intel Xeon).", "r²SCAN relaxation, 127 runs (168 atoms): 114 to 1,436 s each on 16 vCPUs (AMD EPYC, Intel Xeon).", "HSE06 single point, 4 runs (168 atoms): 409 to 771 s each on 16 vCPUs (AMD EPYC, Intel Xeon)."]}